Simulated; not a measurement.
{"formula": "Y3Co8Sn4", "space_group": "P6_3mc", "property": "orbital make-up of the electronic states", "method": {"name": "r²SCAN, with Löwdin's projections of the states", "program": "our DFT code", "known_error": "In our tests on 61 crystals, our DFT code and VASP agreed within 0.05 eV on a centre and 1 point on a share nine times in ten, but another choice of orbitals often changes a share by 10 to 60% of itself, and typically moves a centre by 0.1 eV, or by 0.3 for an early metal's d and 0.7 for a metal's p."}, "notes": ["Our DFT code projects the states on free atoms' orbitals, made orthogonal by Löwdin's method, and our own script averages over energy, so counts and shares are approximate.", "A shell's centre is the mean energy of the middle 80% of its filled states, over all its element's atoms, and its marks are the means around their 10% and 90% points. Its count includes its share of the bonds, so a formally empty shell has one too.", "Energies are from the Fermi level, and states are counted down to −12 eV, or −17 for Y 4d, Sn 5s and Sn 5p. A shell may have gaps between its marks, so its centre is a mean and needn't be a level. Weight in a distant band can pull a mark far out, and the centre too.", "Densities of states are of both spins, and are converged to about 5%, except beside narrow peaks and in dips. Those at the Fermi level are averaged over about 0.1 eV, so beside a steep edge they take in its tail.", "The rest of the states lies in shells that aren't named, such as most elements' outer s, or in no orbital, as between the atoms. Most metals' empty p shells aren't projected on, so their neighbours' counts and shares take in part of that weight.", "The d shell of Y is wide enough to take in part of the neighbours' states, so its weight in the filled states and at the Fermi level can be too high.", "These states are calculated without spin–orbit coupling, which would split Sn 5p.", "The remaining notes are on the crystal's structure and ground state.", "r²SCAN puts the magnetic metals Cr, Fe and Co too low in energy beside many of their compounds, so one that has been made can seem unstable, most of all where that element is among its competing phases.", "r²SCAN can give a metal moments that are too large, or that the real one lacks, and can choose the wrong order."], "caution": "The crystal's structure or ground state is in some doubt; see the notes after the results.", "structure": {"cell": {"a": 8.967, "c": 7.362}, "sites": [["Y", "6c", 0.4711, 0.5289, 0], ["Co", "2a", 0, 0, 0.215], ["Co", "2b", "1/3", "2/3", 0.288], ["Co", "6c", 0.0983, 0.9017, 0.9679], ["Co", "6c", 0.1586, 0.8414, 0.675], ["Sn", "2b", "1/3", "2/3", 0.6663], ["Sn", "6c", 0.173, 0.827, 0.2956]], "relaxed_in": "r²SCAN", "starting_structure": "a calculated one from the Materials Project"}, "values": {"filled_shells": {"Y 4d": {"electrons_per_atom": 2.2, "centre_eV": -2.23, "lower_mark_eV": -6.5, "upper_mark_eV": -0.5}, "Co 3d": {"electrons_per_atom": 7.8, "centre_eV": -2.4, "lower_mark_eV": -4.4, "upper_mark_eV": -0.7}, "Sn 5s": {"electrons_per_atom": 1.4, "centre_eV": -8.24, "lower_mark_eV": -9.7, "upper_mark_eV": -4.3}, "Sn 5p": {"electrons_per_atom": 3.2, "centre_eV": -3.28, "lower_mark_eV": -5.7, "upper_mark_eV": -0.9}}, "states_at_the_fermi_level_per_eV_per_atom": 0.56, "mean_states_per_eV_per_atom_in_ranges_from_the_fermi_level": {"−1.5 to 0 eV": 1.02, "−0.3 to 0 eV": 0.63, "0 to 0.3 eV": 0.65, "0 to 1.5 eV": 0.82}, "shares_at_the_fermi_level_percent": {"Co 3d": 64, "Y 4d": 14, "Sn 5p": 13, "Sn 5s": 1, "the rest": 7}, "states_at_the_fermi_level_per_eV_per_atom_of_its_element": {"Y 4d": 0.4, "Co 3d": 0.67, "Sn 5s": 0.017, "Sn 5p": 0.28}}, "ground_state": {"method": "r²SCAN", "program": "our DFT code", "energy_above_hull_meV_per_atom": 83, "magnetic_order": "antiferromagnetic", "kind_of_order_is_decided_in_this_method": false}, "notes_on_the_results": {"notes": ["Within 1.5 eV of the Fermi level the density of states, per eV and atom and averaged over about 0.1 eV, is highest (1.30) at −1.45 eV. Within 1.5 eV of the Fermi level it is lowest (0.56) at the Fermi level.", "The remaining notes are on the crystal's structure and ground state.", "The magnetic order is undecided, since the lowest states are too close to rank with confidence.", "In its magnetic order, a distortion shifts atoms by up to 0.03 Å, which is averaged out in the structure that is given."]}, "run_times": {"this_property": ["Our DFT code, r²SCAN single point with density of states (60 atoms, 60 k-points, 360-point k-mesh for the density of states, spin-polarised): 51 min on 16 vCPUs (AMD EPYC)."]}}